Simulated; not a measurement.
{"formula": "PbTeO3", "space_group": "P4_1", "property": "point defect", "of": {"defect": "Te on Pb's site"}, "method": {"name": "r²SCAN supercell at one k-point, searched from several starting structures in PBEsol, corrected for its size, and set against HSE06's band edges", "program": "VASP 6.6.1, with our DFT code for the band edges and the permittivity, and pydefect 0.10.1 for the correction"}, "notes": ["Charges from +2 to −2 were calculated, in a supercell of 80 atoms whose images lie 10.7 Å apart. There, at one mean-value k-point, away from Γ, VASP relaxed 19 defect structures with PBEsol, and then, with r²SCAN, the best at each charge that the defect held. A relaxation stops, often at its first step in the second functional, once it is predicted to gain under 4 meV more in the first or 8 meV in the second, and that gain is counted. One that runs out of steps may have up to 50 meV left. The size correction (after Kumagai and Oba) uses a static permittivity of 22 to 28 by axis.", "Only the nearest neighbours are listed, so longer bonds may be left out. In such a compound of Pb, HSE06's gap may be too wide as well as too narrow, and the levels' depths err with it. The edges' error also passes into the formation energies of charged states, and of those with a shallow or localised carrier.", "The remaining notes are on the crystal's structure and ground state.", "The gap in r²SCAN is typically 20 to 30% too narrow, by our tests.", "With spin–orbit coupling a gap in r²SCAN is usually too narrow, so it needn't be nearer the real one than the gap without."], "caution": "Some of these results are doubtful; see the notes after them.", "values": {"host_band_gap_eV": 3.82, "stable_charges": null, "transition_levels": [{"charges": "+2/0", "above_valence_band_eV": 2.51, "below_conduction_band_eV": 1.31}, {"charges": "0/-2", "above_valence_band_eV": 2.69, "below_conduction_band_eV": 1.13}], "formation_energy_with_fermi_level_at_valence_band_top_eV": {"+2": -2.9, "+1": -0.38, "0": 2.13, "-1": 5.06, "-2": 7.51}, "formation_energy_with_fermi_level_in_mid_gap_eV": 0.93, "growth_for_these_energies": {"favours_the_defect": "most", "chemical_potentials_from_elements_at_0_K_eV": {"Te": 0.0, "Pb": -1.01}, "in_equilibrium_with": ["elemental Te", "solid Pb₂Te₃O₈ from the Materials Project"]}, "opposite_growth": {"chemical_potentials_from_elements_at_0_K_eV": {"Te": -0.75, "Pb": -1.19}, "in_equilibrium_with": ["solid Pb₂TeO₅ from the Materials Project", "solid Pb₅TeO₈ from the Materials Project"], "adds_to_formation_energy_eV": 0.56}, "capture_of_a_carrier": {"charge_before": -2, "captures": "hole", "zero_phonon_line_eV": 2.46, "relaxation_energy_eV": 0.73, "mean_phonon_energy_meV": null, "huang_rhys_factor": null, "classical_barrier_to_nonradiative_capture_eV": null, "emission_peak_if_radiative_eV": 1.73, "emission_width_at_300_K_eV": 0.51}}, "structure": {"cell": {"a": 5.363, "c": 11.998}, "sites": [["Pb", "4a", 0.2442, 0.2441, 0], ["Te", "4a", 0.2497, 0.2562, 0.4913], ["O", "4a", 0.018, 0.6143, 0.3387], ["O", "4a", 0.0634, 0.8801, 0.9521], ["O", "4a", 0.1215, 0.4773, 0.5976]], "relaxed_in": "r²SCAN", "starting_structure": "a calculated one from the Materials Project"}, "ground_state": {"method": "r²SCAN", "program": "our DFT code", "energy_above_hull_meV_per_atom": 0, "magnetic_order": "none"}, "notes_on_the_results": {"notes": ["Aligned by the mean electrostatic potential, HSE06's valence-band top lies 0.46 eV below r²SCAN's, and its conduction-band bottom 0.20 eV above r²SCAN's, whose gap is 3.16 eV with the supercell's settings. These values leave out spin–orbit coupling, which narrows the ground state's gap by 0.19 eV. Unless it is said below, a deep level stays put while those edges move, so its depth changes by that edge's shift.", "The level (+2/0) takes more than one electron at once, but there the charge +1 lies 0.00 eV higher, so near that a negative U isn't shown. The level (0/−2) takes more than one electron at once (negative U), and there the charge −1 lies 0.23 eV higher.", "At a charge of +2, it has 5 O at 1.88 to 2.89 Å, where Pb had 6 O at 2.25 to 2.73 Å (of which 1 O is now 3.31 Å away), and lies 0.5 Å off the site. At a charge of 0, it has 4 O at 2.00 to 2.60 Å, where Pb had 6 O at 2.25 to 2.73 Å (of which 2 O are now 2.85 to 3.21 Å away), and lies 0.8 Å off the site. At a charge of −2, it has 2 O at 2.14 to 2.71 Å, where Pb had 6 O at 2.25 to 2.73 Å (of which 4 O are now 3.04 to 3.42 Å away), and lies 0.7 Å off the site.", "At a charge of −2 the defect can capture a hole from the valence-band top, which frees 2.46 eV. The atoms then rearrange, by 24.0 amu^½ Å in mass-weighted distance, and give 0.73 eV to phonons, so the emission peaks at 1.73 eV. Of that relaxation, 0.22 eV is the correction for the cell's size, mostly for the ions' polarisation beyond it. The motion and its forces are only those within the cell. An atom moves by 1.5 Å or more, so that distance is too long if a like site lies nearer. By the forces that set off that motion, the phonons' mean energy is 46 meV, and so the Huang–Rhys factor is 16. That makes the band 0.43 eV wide at half its height in the cold, and 0.51 eV at 300 K. The two states' parabolas cross 1.0 eV up, which is the classical barrier to capture without light. Any error in HSE06's gap passes into these energies. This capture is at the level (−1/−2), 2.46 eV above the valence-band top and 1.36 eV below the conduction-band bottom. That isn't among the levels above, since the state at a charge of −1 misses being stable by 0.23 eV where it comes nearest. In that state, with one unpaired electron and 70% of the atoms' spin on two Te, it has 4 O at 1.89 to 2.91 Å, where Pb had 6 O at 2.25 to 2.73 Å (of which 2 O are now 2.97 to 3.17 Å away), and lies 0.9 Å off the site, and one O atom has moved 0.9 Å off its site. One pair of parabolas doesn't describe so long a move, so the phonons' energy, the Huang–Rhys factor and the barrier can't be trusted. The hole is taken from its band's edge, though by this method it first traps itself in this crystal, by 0.41 eV, which would lower the zero-phonon line by as much. In our tests in GaN, this method's emission peaks were 0.15 to 0.9 eV too low.", "A separate search, for the crystal's doping limits, found this defect lower, with a formation energy at the valence-band top of −3.92 eV at a charge of +4. So which charges are stable isn't settled, nor is any level or energy that this undercuts.", "These numbers aren't settled, and are only for information. The charges that came out stable are +2, 0 and −2.", "O₂ is taken as no richer than at 1000 K and 1 bar, and all else is at 0 K. With the Fermi level less than 1.45 eV above the valence-band top, or less than 0.06 eV below the conduction-band bottom, its energy is below zero, so it would form until it had pushed the Fermi level back."], "on_the_method": {"known_error": "This sort of defect wasn't checked systematically, but donors' levels deeper than 0.1 eV were 0.4 eV from measured ones on average, and anion vacancies' 0.6 eV; formation energies were 0.5 eV off for Schottky and Frenkel pairs, nearly all in halides, and a like calculation of neutral oxygen vacancies was 0.8 eV off."}}, "run_times": {"this_property": ["Our DFT code, r²SCAN single point (20 atoms, 36 k-points): 16 s on 4 vCPUs (Intel Xeon 6975P-C).", "Our DFT code, HSE06 single point with band energies (20 atoms, 16 k-points, bands at 3 k-points): 86 s on 16 vCPUs (Intel Xeon).", "Our DFT code, r²SCAN single point with band energies (20 atoms, 64 k-points, bands at 4 k-points): 12 s on 4 vCPUs (AMD EPYC 9R45).", "Our DFT code, r²SCAN DFPT Γ-point phonons, permittivity and Born charges with their ground state (20 atoms, 36 k-points, further k-points of its own for the field's response): 4.5 min on 4 vCPUs (Intel Xeon Platinum 8375C).", "pydefect, finite-size charge corrections, 20 runs: 2 to 3 s each on 4 vCPUs (AMD EPYC), summing to 46 s.", "Its runs, timed or not, include those on the perfect crystal, and any on an element, but not those behind its hull of competing phases."]}}